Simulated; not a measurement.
{"formula": "K2ScPuTe4", "space_group": "P2/m", "property": "relaxed structure and formation energy", "method": {"name": "r²SCAN+rVV10", "program": "dft", "known_error": "On compounds of Pa to Cm in our tests, with or without rVV10, it missed over 50 measured formation enthalpies by 0.07 to 0.08 eV per atom and 147 volumes by 2.2% on average."}, "notes": ["A learned potential took the relaxation's first steps, and DFT finished it. No distortion of lower symmetry was looked for, except any that an order of spins or orbitals brings, so the crystal may be unstable against one.", "The values with spin–orbit coupling rest on a further run, with no atom moved and the spins started along c. All the others leave it out. With Pa to Cm we haven't tested the coupling's effect on the formation energy against measurement, and it can differ much between functionals and between programs.", "The hull is built from a list of measured and predicted phases of these elements, in the same method. Most of those were relaxed by a learned potential and then loosely by DFT, which in a few left the potential's cell as it was.", "In our tests the cohesive energies of 22 transition metals missed by 0.4 eV per atom on average, and a compound carries its elements' errors in proportion.", "In our tests the cohesive energies of Th to Cm missed by up to 1 eV per atom.", "The density takes Pu's mass number as 244.", "A label such as K1 counts that element's sites, in the structure's order.", "The formation energy is relative to bcc K, hcp Sc (ferromagnetic in r²SCAN+rVV10, unlike the real metal; the moments lower that metal by about 40 meV per Sc atom), distorted δ-Pu (not its usual form, antiferromagnetic in r²SCAN+rVV10, unlike the real metal) and trigonal Te.", "Our list of phases has no other structure of this formula, so none was compared.", "A partly filled 5f shell has several states in r²SCAN, and a calculation can end in one that is up to 0.1 eV per atom above the lowest, with another gap and another ranking of the magnetic orders.", "The moments on plutonium are the spins alone, without the orbital moment, which opposes the spin and is usually as large or larger. The real moments on plutonium, and their order, may be quite different, or they may vanish. With five 5f electrons plutonium's real moment is about 1 μB at most, and with six it is zero, so a larger spin here doesn't mean a larger real moment.", "Plutonium has no stable isotope, so this crystal is radioactive.", "Its gap is called direct or indirect in the zone of the magnetic cell, which is twice as large as the crystal's primitive cell and folds its bands.", "With moments on an open 5f shell, the gap in r²SCAN+rVV10 was typically one to two thirds of HSE06's in our tests, both without spin–orbit coupling, which may narrow them.", "r²SCAN+rVV10 can choose the wrong magnetic order, or give one to a crystal that really has none."], "values": {"formation_energy_eV_per_atom": -1.459, "energy_above_hull_meV_per_atom": 12, "cohesive_energy_eV_per_atom": 3.93, "band_gap_eV": 0.7, "gap_is_direct": false, "least_direct_gap_eV": 0.86, "density_g_per_cm3": 5.3, "volume_Å3_per_atom": 34.35, "magnetic_order": "antiferromagnetic", "kind_of_order_is_decided_in_this_method": true, "net_moment_μB_per_formula_unit": 0.0, "formation_energy_with_spin_orbit_eV_per_atom": -1.441, "band_gap_with_spin_orbit_eV": 0.64, "dimensions_of_bonding": 3, "is_polar": false, "nearest_neighbours_Å": {"Sc–Te": 2.97, "Pu–Te": 3.12, "K–Te": 3.42}, "neighbours": {"K1": "6 Te at 3.42 Å [KTe₆ octahedron, angles 77 to 103°]", "K2": "6 Te (4 at 3.55 and 2 at 3.56 Å) [KTe₆ octahedron, angles 77 to 103°]", "Sc": "6 Te (2 at 2.97 and 4 at 2.99 Å) [ScTe₆ octahedron, angles 85 to 95°]", "Pu": "6 Te (4 at 3.12 and 2 at 3.14 Å) [PuTe₆ octahedron, angles 84 to 96°]", "Te1": "2 Sc at 2.99 Å, 1 Pu at 3.14 Å and 3 K (1 at 3.42 and 2 at 3.55 Å)", "Te2": "1 Sc at 2.97 Å, 2 Pu at 3.12 Å and 3 K (2 at 3.42 and 1 at 3.56 Å)"}, "lowest_mixture_of_other_formulas": [{"formula": "KPuTe2", "space_group": "R-3m", "share_of_atoms": 0.5, "formation_energy_eV_per_atom": -1.457, "structure_is_from": "Alexandria"}, {"formula": "KScTe2", "space_group": "R-3m", "share_of_atoms": 0.5, "formation_energy_eV_per_atom": -1.485, "structure_is_by_analogy": true}], "energy_above_that_mixture_meV_per_atom": 12}, "structure": {"cell": {"a": 7.733, "b": 4.414, "c": 8.44, "beta": 107.48}, "sites": [["K", "1a", 0, 0, 0], ["K", "1e", 0.5, 0.5, 0], ["Sc", "1f", 0, 0.5, 0.5], ["Pu", "1g", 0.5, 0, 0.5], ["Te", "2m", 0.2201, 0, 0.7033], ["Te", "2n", 0.2471, 0.5, 0.2897]], "relaxed_in": "r²SCAN+rVV10", "before_relaxation": {"source": "a calculated one from the Alexandria database", "space_group": "P2/m", "cell": {"a": 7.719, "b": 4.443, "c": 8.574, "beta": 107.37}, "sites": [["K", "1a", 0, 0, 0], ["K", "1e", 0.5, 0.5, 0], ["Sc", "1f", 0, 0.5, 0.5], ["Pu", "1g", 0.5, 0, 0.5], ["Te", "2m", 0.22, 0, 0.7004], ["Te", "2n", 0.2509, 0.5, 0.2941]]}}, "notes_on_the_results": {"notes": ["Through its 6 Te, Sc shares edges with 2 Sc and 4 Pu. Through its 6 Te, Pu shares edges with 4 Sc and 2 Pu. That count leaves out K.", "Spin–orbit coupling changes the gap by at most a third, and on average narrows the direct gaps by under a third of the least one, so the bands are taken not to be inverted by it."]}, "run_times": {"relaxation_and_ground_state": ["The learned potential PET-OMat, first guess at the structure, which DFT may not use (8 atoms): 7 s on 4 vCPUs (Intel Xeon).", "r²SCAN+rVV10 single point, 9 runs (8 atoms, spin-polarised): from 57 s (48 k-points, light settings) to 2.2 min (60 k-points, light settings) on 4 vCPUs (Intel Xeon), summing to 12 min.", "r²SCAN+rVV10 single point, 15 runs (spin-polarised): from 19 s (16 atoms, 24 k-points, light settings) to 3.1 min (32 atoms, 36 k-points) on 16 vCPUs, summing to 16 min.", "r²SCAN+rVV10 relaxation, 3 runs (spin-polarised): from 2.0 min (8 atoms, 72 k-points, 6 steps) to 12 min (32 atoms, 25 k-points, 4 steps) on 16 vCPUs (Intel Xeon), summing to 18 min.", "r²SCAN+rVV10 single point with band energies, 4 runs (16 atoms, spin-polarised): from 67 s (24 k-points, bands at 14 k-points) to 2.2 min (72 k-points, bands at 86 k-points) on 16 vCPUs (Intel Xeon), summing to 6.3 min.", "r²SCAN+rVV10+SOC single point with band energies, 2 runs (16 atoms, 24 k-points): 9.5 min (bands at 14 k-points) and 30 min (with a search for the band edges over many further k-points) on 16 vCPUs (Intel Xeon).", "Together these used 22 vCPU-hours."]}}